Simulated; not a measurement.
{"formula": "Au2BiTe", "space_group": "R-3m", "property": "Mössbauer parameters", "of": {"nucleus": "197Au"}, "method": {"name": "r²SCAN+rVV10", "program": "dft", "known_error": "Those of linear gold(I) were 11 to 38% too small, and those of square-planar gold(III) up to 1.9 mm/s off, most of all where the measured one is near zero."}, "notes": ["Spin–orbit coupling is left out, which can move the gradients at and beside Au, Bi and Te. In our tests it moved some heavy elements' by next to nothing, and Bi's in Bi₂Se₃ by over half.", "The line was fitted to shifts from −1.47 to +2.45 mm/s, so one outside that range may be further off."], "values": {"sites": {"Au": {"isomer_shift_mm_per_s": null, "quadrupole_splitting_mm_per_s": 0.19, "Vzz_1e21_V_per_m2": 1.83, "asymmetry": 0, "Vzz_axis": "along c"}}}, "structure": {"cell": {"a": 4.142, "c": 19.674}, "sites": [["Au", "6c", 0, 0, 0.2477], ["Bi", "3a", 0, 0, 0], ["Te", "3b", 0, 0, 0.5]], "relaxed_in": "r²SCAN+rVV10", "starting_structure": "a calculated one from the Alexandria database"}, "ground_state": {"method": "r²SCAN+rVV10", "program": "dft", "energy_above_hull_meV_per_atom": 114, "magnetic_order": "none"}, "notes_on_the_results": {"notes": ["The parameters are for atoms at rest. Velocities are for the γ ray of 77.3 keV. The splitting has the sign of eQVzz, for the ground level's tabulated quadrupole moment Q of +547 mb (Stone, IAEA, INDC(NDS)-0833, 2021).", "At Au the isomer shift comes out as +2.82 mm/s.", "At Au, a coarser mesh of k-points changes the quadrupole splitting by 0.01 mm/s.", "By Löwdin's projections in the DFT code, Au's d orbitals hold 9.66 electrons, and dxy + dx²−y² − (dxz + dyz)/2 − dz² is 0.00, with z along the axis of Vzz. These counts move charge from anions to cations, so they compare only between sites with like neighbours, and to about 0.03 electron. A positive imbalance makes Vzz more positive, but uneven p orbitals, which aren't counted, often outweigh it.", "The isomer shift is against a source in Pt, from the density at the nucleus by a straight line that is fitted to the measured shifts of 12 sites. It misses those by nearly a fifth of their range, so the shift isn't given as a value."]}, "run_times": {"this_property": ["r²SCAN+rVV10 single point with electric field gradients (4 atoms, 10,976 k-points): 4.6 min on 4 vCPUs (Intel Xeon).", "r²SCAN+rVV10 single point with electric field gradients on a coarser k-mesh as a check (4 atoms, 4,000 k-points): 2.4 min on 4 vCPUs (Intel Xeon).", "r²SCAN+rVV10 single point (4 atoms, 2,048 k-points): 19 s on 4 vCPUs (AMD EPYC).", "Together these used 29 vCPU-minutes."]}}